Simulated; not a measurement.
{"property": "hyperfine couplings of a paramagnetic defect, as ESR and ENDOR would see them", "host": "β-Ga₂O₃", "formula": "Ga2O3", "defect": "Tc on a site of Ga", "symbol": "Tc_Ga", "charge": 0, "spin_S": "1", "lies_on": "site 2 of Ga's 2 kinds (6 O at a mean 2.00 Å in the crystal)", "method": "Every coupling is calculated by DFT, and not measured, in the plane-wave PAW program VASP 6.6.1 (a patched build), with the tensors as in Szász, Hornos, Marsman and Gali (Phys. Rev. B 88, 075202). Each is under its method's name: the screened hybrid HSE06; DD-PBE0, an unscreened hybrid with a share of 1/ε∞ = 0.265 of exact exchange (with ε∞ from r²SCAN in our DFT code); the meta-GGA r²SCAN; or the GGA PBEsol. With less exact exchange a trapped carrier tends to spread further. The cell has 170 sites, on r²SCAN's lattice from our DFT code, with one mean-value k-point, a cutoff of 405 eV and the PAW files Ga_d_GW, O and Tc_sv_GW. The starting structure and the spin came from an earlier search over sites, shapes and spins, in r²SCAN and HSE06 in our DFT code. HSE06 relaxed it at that spin, aiming at forces under 0.05 eV/Å. Each method was then made self-consistent at that one structure and spin, from HSE06's orbitals. To show the one k-point's error, which is probably smaller in the hybrids, PBEsol was also run on a 2×2×2 Monkhorst–Pack mesh. The contact term includes VASP's perturbative term for the core's polarisation at O and Tc, which VASP finds with a GGA's potential in every method. It leaves out the frozen core's polarisation at Ga. No zero-field splitting is given, since this method can't give one for spins on heavier atoms or on separate anions. The calculation is scalar-relativistic, with no spin–orbit coupling, and so has no g shift and no orbital term. It has no vibrations either. Nuclear spins, moments and abundances are from EasySpin's table, after Stone (IAEA INDC(NDS)-0658 and 0650).", "lab_check": "For transition-metal guests' own nuclei, the method missed its check against 28 measured couplings: HSE06's median error in a coupling's size was 39%, with 8 within 30%. DD-PBE0's was 39%, r²SCAN's 51% and PBEsol's 48%. Even the 16 d³ and d⁵ ions of V to Fe, which have little orbital moment, were all too small in size in HSE06, by 30 to 57%. The 5 d⁷ and d⁸ ions of Co, Ni and Cu, whose orbital term is left out, were all too large, by 15 to 216%. For nuclei other than transition-metal guests' own, the method passed its check against 73 measured couplings of 45 centres: HSE06's median error in a coupling's size was 7%, with 65 within 30%. DD-PBE0's was 7%, r²SCAN's 10% and PBEsol's 19%. HSE06's median error in 16 measured quadrupole couplings' sizes was 8%, and 58 of 71 centres had the point group of their source's model. Signs weren't checked, and many of the measured values were read from abstracts or from others' tables. Another 8 measured centres have no finished calculation.", "known_error": "In tests in HSE06 on a few centres, the largest coupling of the atom with the most spin changed by up to 7% in a cell twice as large (5 centres, in SiC, AlN, Si₃N₄ and HfO₂), by up to 3% with a higher cutoff and finer grids (9 centres), and by under 1% when relaxed further (10). In the first two of those tests, weaker couplings changed by up to 11% and 6%. All of those were at the Γ point. For five more centres in smaller cells of InGaZnO₄, In₂O₃ and ZnO, three of them at a mean-value point, the higher cutoff and finer grids changed none by over 4%. In narrower gaps the spin reaches further, and the errors are larger: for Se⁺ in Si, in PBEsol, 512 sites on a mesh changed the nearest Si's coupling by about 20%, and a weaker one by over a factor of two. Each PAW file was tested on a few small radicals or free ions, against all-electron X2C in PySCF in the same functional, with the coupling's operator by our own code. Each isotope below has VASP's error in a for the worst test with s-like spin, and for the worst with pure p or d spin, whose a comes from polarisation alone, where there was such a test. Those errors are percentages of the all-electron HSE06 value, and a positive one lies on the side away from zero. With p or d spin, much of r²SCAN's and PBEsol's difference from HSE06 in a is this error in the core's treatment, so b and the atoms' spins compare the functionals more fairly. The field gradients weren't tested in that way. Quadrupole couplings of B, Zn, Ga, Ge and In may be somewhat off. Searching 47 defects again, with three times the random moves, found a state that was over 0.1 eV lower at 5 of their 154 stable charges (3%), all in oxides.", "definitions": "Couplings are for H = S·A·I, with the state's whole spin S, and include the sign of the isotope's magnetic moment. The isotropic part a is the contact term. The axial part b is half of the dipolar principal value of largest size, so an axial tensor has a + 2b along its axis and a − b across it. At g = 2, 28.0 MHz splits a line by 1 mT. Vzz is the electric field gradient's principal value of largest size, and η is |Vxx − Vyy|/|Vzz|. In the methods other than HSE06, b and Vzz are from the principal values whose axes lie nearest to HSE06's. An atom's spin is the net spin, in electrons, of all the space that is nearer to it than to any other atom, so a vacancy's is shared among its neighbours. The parts by angular momentum are those within its PAW sphere, which misses much of a diffuse orbital and can take in some of a neighbour's. Places are in Å from the defect's middle. They and the axes are in the Cartesian frame of the primitive cell below. A small v is a vacancy.", "notes": ["In PBEsol on the mesh a level is partly filled, or a filled one lies above an empty one, so there the state isn't a gapped ground state at this spin.", "Spin lies in the d shell of Tc. Except in high-spin d⁵ and octahedral d³, the missing orbital term can change its couplings by up to a factor of three, or even their sign."], "structure_in_HSE06": {"in_words": "One Tc lies on a 6-fold site of Ga, with 6 O at 2.01 to 2.12 Å.", "atoms_as_element_x_y_z_spin": ["Tc 0.00 0.00 0.00 1.68", "O -1.97 0.00 -0.43 0.09", "O 1.93 0.00 0.64 0.06", "O 0.35 1.60 -1.23 0.05", "O 0.35 -1.60 -1.23 0.05", "O -0.15 1.61 1.37 0.02", "O -0.15 -1.61 1.37 0.02"]}, "spin_on_all_atoms_by_element": {"HSE06": {"Ga": 0.03, "O": 0.3, "Tc": 1.68}, "DD-PBE0": {"Ga": 0.03, "O": 0.29, "Tc": 1.68}, "r²SCAN": {"Ga": 0.03, "O": 0.32, "Tc": 1.65}, "PBEsol": {"Ga": 0.0, "O": 0.34, "Tc": 1.66}, "PBEsol on the mesh": {"Ga": -0.02, "O": 0.32, "Tc": 1.7}}, "isotopes": {"⁹⁹Tc": {"I": "9/2", "γ/2π_MHz/T": 9.629, "Q_barn": -0.129, "natural_abundance_percent": 0.0, "tests_on_radicals": {"with pure d spin": {"all_electron_a_in_HSE06_MHz": -621, "VASP's_error_percent": {"HSE06": 1, "r²SCAN": 2, "PBEsol": 0}}}}, "⁶⁹Ga": {"I": "3/2", "γ/2π_MHz/T": 10.248, "Q_barn": 0.171, "natural_abundance_percent": 60.108, "tests_on_radicals": {"with s-like spin": {"all_electron_a_in_HSE06_MHz": 1783, "VASP's_error_percent": {"HSE06": -1, "r²SCAN": -3, "PBEsol": 0}}, "with pure p spin": {"all_electron_a_in_HSE06_MHz": -310, "VASP's_error_percent": {"HSE06": 22, "r²SCAN": 31, "PBEsol": 5}}, "VASP's_error_in_b_in_HSE06_percent": -2}}, "¹⁷O": {"I": "5/2", "γ/2π_MHz/T": -5.774, "Q_barn": -0.0256, "natural_abundance_percent": 0.038, "tests_on_radicals": {"with s-like spin": {"all_electron_a_in_HSE06_MHz": -275, "VASP's_error_percent": {"HSE06": 3, "r²SCAN": 15, "PBEsol": 6}}, "with pure p spin": {"all_electron_a_in_HSE06_MHz": -58.8, "VASP's_error_percent": {"HSE06": 5, "r²SCAN": 69, "PBEsol": 19}}, "VASP's_error_in_b_in_HSE06_percent": 2}}}, "about_the_shells": "No symmetry was imposed on the runs. The approximate point group has those of the crystal's operations that keep the nearby atoms within 0.07 Å (0.2 Å in a flexible network, if its bonds match), and the main spins and their couplings within 15%, in HSE06 or on a mesh if one was run. Spins and tensors are averaged over it, since the supercell and its k-point often have less symmetry than the defect. Where they split like nuclei by more than that, the group found is too low. A shell is the nuclei of one element that lie about as far from the defect's middle and whose principal values match within about 5% of the largest, by symmetry or by chance. Its values are their mean, and its place, neighbours and axis are those of one of them. Only the defect's own atoms, those with the most spin and the most strongly coupled are given, and none that lies nearly as close to the defect's image in the next cell. The values are for one frozen structure, whose spin can be gathered on fewer atoms than ESR finds. A real centre that hops or tunnels between like distortions shows their average, and one on another of the host's sites may differ.", "approximate_point_group": "Cs", "shells": [{"nucleus": "⁹⁹Tc", "count": 1, "role": "the defect's own and the one with the most spin in HSE06", "place_Å": "0.00 0.00 0.00", "neighbours": "6 O at 2.01 to 2.12 Å", "spin_on_each_atom": {"HSE06": 1.675, "DD-PBE0": 1.678, "r²SCAN": 1.653, "PBEsol": 1.66, "PBEsol on the mesh": 1.702}, "spin_in_its_sphere_in_HSE06": {"s": 0.006, "p": 0.004, "d": 1.571, "f": 0.001}, "isotropic_a_MHz": {"HSE06": -370, "DD-PBE0": -391, "r²SCAN": -393, "PBEsol": -270, "PBEsol on the mesh": -270}, "core's_part_of_a_in_HSE06_MHz": -77.3, "axial_b_MHz": {"HSE06": 72.1, "DD-PBE0": 72.1, "r²SCAN": 65.4, "PBEsol": 62.3, "PBEsol on the mesh": 58.9}, "principal_values_in_HSE06_MHz": [-448, -436, -226], "axis_of_b_in_HSE06": "0.99 0.00 0.11", "quadrupole_coupling_eQVzz/h_MHz": {"HSE06": -42.5, "DD-PBE0": -42.6, "r²SCAN": -39.7, "PBEsol": -33.6, "PBEsol on the mesh": -30.8}, "η_in_HSE06": 0.11}, {"nucleus": "⁶⁹Ga", "count": 2, "place_Å": "1.74 1.55 2.05", "from_the_nearest_atom_with_the_most_spin_Å": 3.11, "neighbours": "6 O at 1.93 to 2.10 Å", "spin_on_each_atom": {"HSE06": 0.005, "DD-PBE0": 0.005, "r²SCAN": 0.006, "PBEsol": 0.008, "PBEsol on the mesh": 0.007}, "spin_in_its_sphere_in_HSE06": {"s": 0.004, "p": 0.002}, "isotropic_a_MHz": {"HSE06": 41.4, "DD-PBE0": 40.5, "r²SCAN": 52.5, "PBEsol": 63.5, "PBEsol on the mesh": 53.4}, "axial_b_MHz": {"HSE06": 1.03, "DD-PBE0": 1.03, "r²SCAN": 1.02, "PBEsol": 1.19, "PBEsol on the mesh": 1.2}, "principal_values_in_HSE06_MHz": [43.5, 40.5, 40.4], "axis_of_b_in_HSE06": "0.51 0.44 0.74", "quadrupole_coupling_eQVzz/h_MHz": {"HSE06": 12.1, "DD-PBE0": 12.2, "r²SCAN": 11.7, "PBEsol": 11.6, "PBEsol on the mesh": 11.6}, "η_in_HSE06": 0.2}, {"nucleus": "⁶⁹Ga", "count": 3, "place_Å": "-2.93 -1.54 -0.69", "from_the_nearest_atom_with_the_most_spin_Å": 3.38, "neighbours": "4 O at 1.83 to 1.86 Å", "spin_on_each_atom": {"HSE06": 0.004, "DD-PBE0": 0.004, "r²SCAN": 0.005, "PBEsol": 0.005, "PBEsol on the mesh": 0.005}, "spin_in_its_sphere_in_HSE06": {"s": 0.002, "p": 0.003, "d": 0.001}, "isotropic_a_MHz": {"HSE06": 22.9, "DD-PBE0": 22.4, "r²SCAN": 27.4, "PBEsol": 25.0, "PBEsol on the mesh": 22.0}, "axial_b_MHz": {"HSE06": 1.31, "DD-PBE0": 1.3, "r²SCAN": 1.35, "PBEsol": 1.45, "PBEsol on the mesh": 1.47}, "principal_values_in_HSE06_MHz": [25.5, 21.7, 21.4], "axis_of_b_in_HSE06": "0.67 0.72 0.15", "quadrupole_coupling_eQVzz/h_MHz": {"HSE06": 17.4, "DD-PBE0": 17.4, "r²SCAN": 17.1, "PBEsol": 17.4, "PBEsol on the mesh": 17.4}, "η_in_HSE06": 0.66}, {"nucleus": "⁶⁹Ga", "count": 2, "place_Å": "0.00 -3.08 -0.05", "from_the_nearest_atom_with_the_most_spin_Å": 3.08, "neighbours": "6 O at 1.92 to 2.06 Å", "spin_on_each_atom": {"HSE06": -0.002, "DD-PBE0": -0.002, "r²SCAN": -0.003, "PBEsol": -0.005, "PBEsol on the mesh": -0.003}, "spin_in_its_sphere_in_HSE06": {"s": -0.002}, "isotropic_a_MHz": {"HSE06": -16.6, "DD-PBE0": -15.8, "r²SCAN": -38.2, "PBEsol": -64.8, "PBEsol on the mesh": -44.0}, "axial_b_MHz": {"HSE06": 0.53, "DD-PBE0": 0.53, "r²SCAN": 0.54, "PBEsol": 0.62, "PBEsol on the mesh": 0.68}, "principal_values_in_HSE06_MHz": [-17.2, -17.0, -15.5], "axis_of_b_in_HSE06": "-0.06 1.00 0.01", "quadrupole_coupling_eQVzz/h_MHz": {"HSE06": -8.82, "DD-PBE0": -8.89, "r²SCAN": -8.16, "PBEsol": -7.77, "PBEsol on the mesh": -7.71}, "η_in_HSE06": 0.5}, {"nucleus": "⁶⁹Ga", "count": 2, "place_Å": "-1.50 1.53 2.66", "from_the_nearest_atom_with_the_most_spin_Å": 3.41, "neighbours": "4 O at 1.83 to 1.87 Å", "spin_on_each_atom": {"HSE06": 0.002, "DD-PBE0": 0.001, "r²SCAN": 0.002, "PBEsol": 0.002, "PBEsol on the mesh": 0.002}, "spin_in_its_sphere_in_HSE06": {"s": 0.001, "p": 0.001}, "isotropic_a_MHz": {"HSE06": 8.7, "DD-PBE0": 8.51, "r²SCAN": 12.6, "PBEsol": 18.1, "PBEsol on the mesh": 12.7}, "axial_b_MHz": {"HSE06": 0.67, "DD-PBE0": 0.67, "r²SCAN": 0.7, "PBEsol": 0.79, "PBEsol on the mesh": 0.81}, "principal_values_in_HSE06_MHz": [10.0, 8.15, 7.91], "axis_of_b_in_HSE06": "-0.54 0.18 0.82", "quadrupole_coupling_eQVzz/h_MHz": {"HSE06": 15.2, "DD-PBE0": 15.2, "r²SCAN": 14.8, "PBEsol": 15.1, "PBEsol on the mesh": 15.3}, "η_in_HSE06": 0.71}, {"nucleus": "¹⁷O", "count": 2, "place_Å": "0.35 -1.60 -1.23", "from_the_nearest_atom_with_the_most_spin_Å": 2.05, "neighbours": "2 Ga at 1.82 to 1.92 Å and 1 Tc at 2.05 Å", "spin_on_each_atom": {"HSE06": 0.045, "DD-PBE0": 0.045, "r²SCAN": 0.05, "PBEsol": 0.063, "PBEsol on the mesh": 0.066}, "spin_in_its_sphere_in_HSE06": {"p": 0.022}, "isotropic_a_MHz": {"HSE06": -1.61, "DD-PBE0": -1.61, "r²SCAN": -4.39, "PBEsol": -1.1, "PBEsol on the mesh": -0.6}, "core's_part_of_a_in_HSE06_MHz": 2.06, "axial_b_MHz": {"HSE06": -3.82, "DD-PBE0": -3.78, "r²SCAN": -3.98, "PBEsol": -4.52, "PBEsol on the mesh": -4.58}, "principal_values_in_HSE06_MHz": [-9.25, 2.86, 1.55], "axis_of_b_in_HSE06": "0.98 0.13 0.13", "quadrupole_coupling_eQVzz/h_MHz": {"HSE06": 4.6, "DD-PBE0": 4.58, "r²SCAN": 4.4, "PBEsol": 4.39, "PBEsol on the mesh": 4.4}, "η_in_HSE06": 0.52}, {"nucleus": "⁶⁹Ga", "count": 2, "caution": "Some of these results are doubtful; see the notes after them.", "place_Å": "-0.11 -1.53 -2.99", "from_the_nearest_atom_with_the_most_spin_Å": 3.36, "neighbours": "4 O at 1.82 to 1.87 Å", "spin_on_each_atom": {"HSE06": 0.001, "DD-PBE0": 0.001, "r²SCAN": 0.002, "PBEsol": 0.004, "PBEsol on the mesh": 0.003}, "spin_in_its_sphere_in_HSE06": {"s": 0.001, "p": 0.001, "d": 0.001}, "isotropic_a_MHz": {"HSE06": 5.01, "DD-PBE0": 4.85, "r²SCAN": 9.96, "PBEsol": 23.6, "PBEsol on the mesh": 12.7}, "axial_b_MHz": {"HSE06": 0.82, "DD-PBE0": 0.82, "r²SCAN": 0.9, "PBEsol": 1.07, "PBEsol on the mesh": 1.05}, "principal_values_in_HSE06_MHz": [6.66, 4.49, 3.89], "axis_of_b_in_HSE06": "-0.14 0.16 0.98", "quadrupole_coupling_eQVzz/h_MHz": {"HSE06": 15.0, "DD-PBE0": 15.1, "r²SCAN": 14.6, "PBEsol": 14.5, "PBEsol on the mesh": 14.5}, "η_in_HSE06": 0.94, "notes_on_the_results": {"caution": ["Between the one k-point and the mesh, PBEsol differs by over a third in this shell's largest hyperfine coupling, so every method is rough there."]}}, {"nucleus": "¹⁷O", "count": 1, "place_Å": "-1.97 0.00 -0.43", "from_the_nearest_atom_with_the_most_spin_Å": 2.01, "neighbours": "2 Ga at 1.84 Å and 1 Tc at 2.01 Å", "spin_on_each_atom": {"HSE06": 0.092, "DD-PBE0": 0.091, "r²SCAN": 0.1, "PBEsol": 0.112, "PBEsol on the mesh": 0.112}, "spin_in_its_sphere_in_HSE06": {"p": 0.041}, "isotropic_a_MHz": {"HSE06": 0.78, "DD-PBE0": 0.66, "r²SCAN": -5.3, "PBEsol": 1.33, "PBEsol on the mesh": 1.91}, "core's_part_of_a_in_HSE06_MHz": 3.87, "axial_b_MHz": {"HSE06": -3.4, "DD-PBE0": -3.36, "r²SCAN": -3.59, "PBEsol": -4.41, "PBEsol on the mesh": -4.47}, "principal_values_in_HSE06_MHz": [6.6, -6.03, 1.77], "axis_of_b_in_HSE06": "-0.12 0.00 0.99", "quadrupole_coupling_eQVzz/h_MHz": {"HSE06": 6.21, "DD-PBE0": 6.2, "r²SCAN": 6.01, "PBEsol": 5.89, "PBEsol on the mesh": 5.9}, "η_in_HSE06": 0.12}], "agreement_between_methods": {"about": "Each is against HSE06. The overlap is 1 − Σ|s − s′|/Σ(|s| + |s′|) over all atoms, and is 1 where their spins are the same. The counts and the mean are over the shells above that have a principal value of 5 MHz or more in HSE06, and the mean is of the changes' sizes, in the principal value whose axis lies nearest to that of HSE06's largest. DD-PBE0 has nearly HSE06's share of exact exchange in this host, so their agreement is little test.", "DD-PBE0": {"overlap_of_the_atoms'_spins": 1.0, "shells_with_the_same_sign_of_a": "8 of 8", "same_strongest_shell": true, "mean_change_in_the_largest_principal_value_percent": 3}, "r²SCAN": {"overlap_of_the_atoms'_spins": 0.98, "shells_with_the_same_sign_of_a": "7 of 8", "same_strongest_shell": true, "mean_change_in_the_largest_principal_value_percent": 52}, "PBEsol": {"overlap_of_the_atoms'_spins": 0.96, "shells_with_the_same_sign_of_a": "8 of 8", "same_strongest_shell": true, "mean_change_in_the_largest_principal_value_percent": 98}}, "host_crystal": {"space_group": "C2/m", "primitive_cell_Å": ["0.0000 3.0398 0.0000", "-1.3888 0.0000 5.6410", "6.1283 -1.5199 0.0022"], "supercell_matrix": [[-2, -2, -1], [-4, 1, 0], [1, -1, -2]], "nearest_image_Å": 12.6}, "run_times": ["a rough start in PBEsol or PBEsol+U, an HSE06 relaxation, and the couplings in HSE06 and then in the three other methods, and in PBEsol on a mesh, in VASP (170 atoms): 52,977 s on 32 vCPUs (AMD EPYC)."]}